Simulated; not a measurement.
{"formula": "ScTiSnN", "space_group": "P-3m1", "property": "relaxed structure and formation energy", "method": {"name": "r²SCAN", "program": "dft", "known_error": "On compounds other than oxides and halides in our tests, it missed measured formation enthalpies by 0.06 eV per atom and volumes by 1.6% on average. Its competing phases and elements may have used any of our builds. Put on one zero, their energies agreed within 0.13 meV per atom in nine of ten, but about one magnetic run in fifty ended in another state."}, "notes": ["A learned potential took the relaxation's first steps, and DFT finished it. No distortion of lower symmetry was looked for, except any that an order of spins or orbitals brings, so the crystal may be unstable against one.", "The values with spin–orbit coupling rest on a further run, with no atom moved. All the others leave it out.", "The hull is built from a list of measured and predicted phases of these elements, in the same method. Most of those were relaxed by a learned potential and then loosely by DFT, which in a few left the potential's cell as it was.", "In our tests the cohesive energies of 22 transition metals missed by 0.4 eV per atom on average, and a compound carries its elements' errors in proportion.", "The states at the Fermi level are averaged over about 0.1 eV.", "A label such as N1 counts that element's sites, in the structure's order.", "Our list of phases has no other structure of this formula, so none was compared."], "values": {"formation_energy_eV_per_atom": -1.274, "energy_above_hull_meV_per_atom": 49, "cohesive_energy_eV_per_atom": 5.46, "band_gap_eV": 0.0, "states_at_fermi_level_per_eV_per_atom": 0.42, "unenhanced_sommerfeld_coefficient_mJ_per_K2_per_mol_of_atoms": 0.99, "density_g_per_cm3": 5.98, "volume_Å3_per_atom": 15.65, "magnetic_order": "none", "formation_energy_with_spin_orbit_eV_per_atom": -1.274, "band_gap_with_spin_orbit_eV": 0.0, "states_at_fermi_level_with_spin_orbit_per_eV_per_atom": 0.42, "dimensions_of_bonding": 3, "is_polar": false, "nearest_neighbours_Å": {"Ti–N": 2.12, "Sc–N": 2.21, "Ti–Sn": 2.96}, "neighbours": {"Sc": "3 N at 2.21 Å, 9 Sc (3 at 3.04 and 6 at 3.22 Å) and 3 Sn at 3.07 Å", "Ti": "3 N at 2.12 Å, 9 Ti (3 at 2.76 and 6 at 3.22 Å) and 3 Sn at 2.96 Å", "Sn": "3 Ti at 2.96 Å, 3 Sc at 3.07 Å and 6 Sn at 3.22 Å [anticuboctahedron]", "N1": "6 Sc at 2.21 Å [NSc₆ octahedron, angles 87 to 93°]", "N2": "6 Ti at 2.12 Å [NTi₆ octahedron, angles 81 to 99°]"}, "lowest_mixture_of_other_formulas": [{"formula": "Ti6N5", "space_group": "C2/m", "share_of_atoms": 0.444, "formation_energy_eV_per_atom": -1.854, "structure_is_from": "Alexandria"}, {"formula": "ScSn", "space_group": "I4_1/amd", "share_of_atoms": 0.339, "formation_energy_eV_per_atom": -0.695, "structure_is_by_analogy": true}, {"formula": "ScSn2", "space_group": "I4_1/amd", "share_of_atoms": 0.121, "formation_energy_eV_per_atom": -0.473, "structure_is_from": "the Materials Project"}, {"formula": "Sc5TiN6", "space_group": "C2/m", "share_of_atoms": 0.097, "formation_energy_eV_per_atom": -2.145, "structure_is_from": "Alexandria"}], "energy_above_that_mixture_meV_per_atom": 49}, "structure": {"cell": {"a": 3.225, "c": 13.905}, "sites": [["Sc", "2d", "1/3", "2/3", 0.0862], ["Ti", "2d", "1/3", "2/3", 0.4267], ["Sn", "2d", "1/3", "2/3", 0.7387], ["N", "1a", 0, 0, 0], ["N", "1b", 0, 0, 0.5]], "relaxed_in": "r²SCAN", "before_relaxation": {"source": "a calculated one from the Open Quantum Materials Database", "space_group": "P-3m1", "cell": {"a": 3.229, "c": 13.95}, "sites": [["Sc", "2d", "1/3", "2/3", 0.0862], ["Ti", "2d", "1/3", "2/3", 0.4271], ["Sn", "2d", "1/3", "2/3", 0.7383], ["N", "1a", 0, 0, 0], ["N", "1b", 0, 0, 0.5]]}}, "notes_on_the_results": {"notes": ["Through its 3 N, Sc shares edges with 3 Sc, and corners with 9 Sc (Sc–N–Sc 93 to 180°). Through its 3 N, Ti shares edges with 3 Ti, and corners with 9 Ti (Ti–N–Ti 99 to 180°). That count leaves out Sn.", "The formation energy is relative to hcp Sc (ferromagnetic in r²SCAN, unlike the real metal; the moments lower that metal by about 40 meV per Sc atom), ω-Ti (lower in r²SCAN than its usual form), grey Sn and N₂ molecules.", "No lower state came from starting with parallel or opposed spins. The first, coarse run had moments, which died in the relaxation."]}, "run_times": {"relaxation_and_ground_state": ["The learned potential PET-MAD, first guess at the structure, which DFT may not use (8 atoms): 12 s on 4 vCPUs (AMD EPYC).", "r²SCAN single point, 8 runs: from 8 s (8 atoms, 288 k-points, light settings) to 27 s (16 atoms, 144 k-points, spin-polarised, light settings) on 4 vCPUs (AMD EPYC), summing to 2.0 min.", "r²SCAN single point, 2 runs (16 atoms, 144 k-points, spin-polarised, light settings): 12 to 21 s each on 16 vCPUs (AMD EPYC).", "r²SCAN relaxation, 2 runs (8 atoms, 432 k-points, spin-polarised, 6 steps): 16 to 18 s each on 16 vCPUs (AMD EPYC).", "r²SCAN single point with band energies (8 atoms, 432 k-points, bands at 221 k-points): 9 s on 16 vCPUs (AMD EPYC).", "r²SCAN single point with density of states (8 atoms, 225 k-points, 1,800-point k-mesh for the density of states): 18 s on 4 vCPUs (AMD EPYC).", "r²SCAN+SOC single point with density of states (8 atoms, 225 k-points, 1,800-point k-mesh for the density of states): 19 s on 16 vCPUs (AMD EPYC).", "Together these used 35 vCPU-minutes."]}}